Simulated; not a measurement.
{"formula": "Cu2CdGeS4", "space_group": "Pmn2_1", "property": "surface energy and band edges", "of": {"face": "(1 1 0)", "termination": "CdS, with CuS at 0.40 Å beneath it as cut"}, "method": {"name": "r²SCAN on a slab, with HSE06 for the band edges that are marked so", "program": "dft", "known_error": "In our tests on ten faces, ionisation energies were on average 0.4 eV off in HSE06 and 0.8 in r²SCAN, and up to 1.1 and 1.7 too low (MgO), and seven faces' affinities 0.3 and 0.4 eV off on average, and up to 0.9 and 1.2; the surface energy is untested."}, "notes": ["The cut breaks 6.3 Cu–S (2.31 Å) and 3.1 Cd–S (2.56 Å) bonds per nm², for the two new faces together.", "The slab is bare and stoichiometric. A learned potential (PET-OMat) chose its cut and starting positions, from which r²SCAN relaxed it, with its middle held. A reconstruction may have been missed.", "The remaining notes are on the crystal's structure and ground state.", "r²SCAN puts Cu's and Ag's filled d levels too high, so such a compound's gap is typically 0.6 to 1.1 eV too narrow, and can close."], "structure": {"cell": {"a": 7.698, "b": 6.536, "c": 6.294}, "sites": [["Cu", "4b", 0.2492, 0.172, 0], ["Cd", "2a", 0, 0.3423, 0.4983], ["Ge", "2a", 0, 0.6776, 0.9958], ["S", "2a", 0, 0.3451, 0.9027], ["S", "2a", 0, 0.7047, 0.3523], ["S", "4b", 0.2304, 0.8449, 0.8629]], "relaxed_in": "r²SCAN", "starting_structure": "a measured one from the Crystallography Open Database", "slab": {"atoms": 80, "thickness_A": 24.9, "surface_cell": {"a": 6.29, "b": 10.1, "gamma": 90.0}}}, "values": {"surface_energy_J_per_m2": 0.33, "ionisation_energy_eV": 4.88, "electron_affinity_eV": 4.07, "ionisation_energy_hse06_eV": 5.5, "electron_affinity_hse06_eV": 3.82, "gap_at_face_eV": 0.81, "tensile_surface_stress_averaged_over_directions_N_per_m": -0.3, "outer_atoms_move_out_from_slab_middle_A": {"Cd": -0.56, "S": 0.06}}, "ground_state": {"method": "r²SCAN", "program": "dft", "energy_above_hull_meV_per_atom": 0, "magnetic_order": "none"}, "run_times": {"this_property": ["The learned potential PET-OMat, first guess at the structure, which DFT may not use (16 atoms): 12 s on 4 vCPUs (AMD EPYC).", "The learned potential PET-OMat, screening and relaxations of candidate slabs, 3 runs (at most 128 atoms): from 76 s (1 face) to 7.2 min (14 faces) on 16 vCPUs (AMD EPYC), summing to 11 min.", "r²SCAN relaxation in a fixed cell, 6 runs (cell with vacuum): from 48 s (32 atoms, 12 k-points, 3 steps) to 35 min (96 atoms, 8 k-points, 4 steps) on 16 vCPUs, summing to 63 min.", "r²SCAN single point, 8 runs (cell with vacuum): from 36 s (48 atoms, 6 k-points) to 8.9 min (96 atoms, 10 k-points) on 16 vCPUs, summing to 27 min.", "r²SCAN single point, 4 runs: from 27 s (16 atoms, 105 k-points) to 48 s (32 atoms, 9 k-points, cell with vacuum) on 4 vCPUs (AMD EPYC), summing to 2.5 min.", "r²SCAN single point with band energies, 3 runs (cell with vacuum): from 5.5 min (48 atoms, 20 k-points, bands at 16 k-points) to 23 min (96 atoms, 10 k-points, bands at 14 k-points) on 16 vCPUs, summing to 34 min.", "r²SCAN single point with band energies, 2 runs (16 atoms, bands at 1 k-point): 19 s (64 k-points) and 21 s (54 k-points) on 4 vCPUs (AMD EPYC).", "HSE06 single point, 3 runs: from 3.1 min (16 atoms, 54 k-points) to 79 min (48 atoms, 6 k-points, cell with vacuum) on 16 vCPUs (AMD EPYC), summing to 88 min.", "HSE06 single point (64 atoms, 3 k-points, cell with vacuum): 14 min on 32 vCPUs (AMD EPYC).", "Together these used 67 vCPU-hours.", "These runs were for 3 cuts of its faces together."]}}